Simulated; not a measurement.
{"formula": "CdS", "space_group": "P6_3mc", "property": "the gap in a hybrid whose share of exact exchange follows the crystal's screening", "method": {"name": "a dielectric-dependent hybrid, starting from the crystal as relaxed in r²SCAN+rVV10", "program": "dft", "run_in": "DD-r²SCANH with spin–orbit coupling", "in_general": "DD-r²SCANH is r²SCAN with a share 1/ε∞ of exact exchange at every range. Elements beyond Ni bring spin–orbit coupling, except beside some lanthanides. Zero-point motion, narrowing wide gaps by up to 1 eV, is omitted. Allowing for both, over 39 solids (Riemelmoser et al., 2026, Nat. Commun. 17, 8323) its mean error was 0.1 eV for gaps under 4.5 eV and 0.4 above. HSE06 rivals it only below 2 eV. The DFT code gives the permittivity and the levels, and our own scripts find the band edges among them.", "caveats": ["This hybrid has no fitted number, but its authors chose r²SCAN as its base by agreement with measured band gaps, and this crystal may have been among those compared."]}, "values": {"band_gap_by_DD-r²SCANH_in_eV": 2.74, "excess_of_the_least_direct_gap_over_the_band_gap_by_DD-r²SCANH_in_eV": 0, "electronic_permittivity_by_r²SCAN": 5.39}, "structure": {"cell": {"a": 4.146, "c": 6.731}, "sites": [["Cd", "2b", "1/3", "2/3", 0], ["S", "2b", "1/3", "2/3", 0.3773]], "relaxed_in": "r²SCAN+rVV10", "starting_structure": "a measured one from the Crystallography Open Database"}, "notes_on_the_results": {"notes": ["The DFT code calculated the crystal as relaxed in r²SCAN+rVV10, with no atom moved, in the dielectric-dependent hybrid DD-r²SCANH, which here is r²SCAN with 18.6% exact exchange at every range.", "That share is the inverse of the electronic permittivity, which by perturbation theory in r²SCAN is 5.39, the mean of the principal values 5.37, 5.37 and 5.43.", "Band gap in DD-r²SCANH, with spin–orbit coupling: 2.74 eV, direct, at Γ. Without the coupling the band gap is 2.76 eV."]}, "run_times": {"this_calculation": ["r²SCAN DFPT permittivity and Born charges with their ground state (4 atoms, 196 k-points, 600-point k-mesh for the field's response in a reduced basis): 86 s on 4 vCPUs (Intel Xeon).", "r²SCAN-based global hybrid single point (4 atoms, 144 k-points): 20 s on 16 vCPUs (Intel Xeon).", "r²SCAN+SOC single point with band energies (4 atoms, 75 k-points, with a search for the band edges over many further k-points): 17 s on 4 vCPUs (AMD EPYC 9R45).", "r²SCAN-based global hybrid+SOC single point (4 atoms, 144 k-points): 2.5 min on 16 vCPUs (Intel Xeon).", "Together these used 52 vCPU-minutes."]}}